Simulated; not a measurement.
{"formula": "MnAu3Zn5", "space_group": "P6_3/mcm", "property": "orbital make-up of the electronic states", "method": {"name": "r²SCAN, with Löwdin's projections of the states", "program": "our DFT code", "known_error": "In our tests on 61 crystals, our DFT code and VASP agreed within 0.05 eV on a centre and 1 point on a share nine times in ten, but another choice of orbitals often changes a share by 10 to 60% of itself, and typically moves a centre by 0.1 eV, or by 0.3 for an early metal's d and 0.7 for a metal's p."}, "notes": ["Our DFT code projects the states on free atoms' orbitals, made orthogonal by Löwdin's method, and our own script averages over energy, so counts and shares are approximate.", "A shell's centre is the mean energy of the middle 80% of its filled states, over all its element's atoms, and its marks are the means around their 10% and 90% points. Its count includes its share of the bonds, so a formally empty shell has one too.", "In our tests against measurement (in arXiv:1505.05245 and arXiv:2007.11150), r²SCAN put the d states of Zn and Cd 1.6 to 3.2 eV too high.", "Energies are from the Fermi level, and states are counted down to −12 eV, or −17 for Zn 3d. A shell may have gaps between its marks, so its centre is a mean and needn't be a level. Weight in a distant band can pull a mark far out, and the centre too.", "Densities of states are of both spins, and are converged to about 5%, except beside narrow peaks and in dips. Those at the Fermi level are averaged over about 0.1 eV, so beside a steep edge they take in its tail.", "These states are calculated without spin–orbit coupling, which would split Au 5d.", "The remaining notes are on the crystal's structure and ground state.", "r²SCAN can give a metal moments that are too large, or that the real one lacks, and can choose the wrong order."], "caution": "Some of these results are doubtful; see the notes after them.", "structure": {"cell": {"a": 7.675, "c": 5.467}, "sites": [["Mn", "2b", 0, 0, 0], ["Au", "6g", 0.3422, 0, 0.25], ["Zn", "4d", "1/3", "2/3", 0], ["Zn", "6g", 0.6756, 0, 0.25]], "relaxed_in": "r²SCAN", "starting_structure": "a calculated one from the Alexandria database"}, "values": {"filled_shells": {"Mn 3d": {"electrons_per_atom": 5.6, "centre_eV": -3.35, "lower_mark_eV": -5.3, "upper_mark_eV": -1.6}, "Au 5d": {"electrons_per_atom": 9.8, "centre_eV": -5.34, "lower_mark_eV": -7.3, "upper_mark_eV": -4.1}, "Zn 3d": {"electrons_per_atom": 10.0, "centre_eV": -7.88, "lower_mark_eV": -8.4, "upper_mark_eV": -7.0}}, "states_at_the_fermi_level_per_eV_per_atom": 0.22, "mean_states_per_eV_per_atom_in_ranges_from_the_fermi_level": {"−1.5 to 0 eV": 0.28, "−0.3 to 0 eV": 0.22, "0 to 0.3 eV": 0.22, "0 to 1.5 eV": 0.32}, "shares_at_the_fermi_level_percent": {"Mn 3d": 20, "Au 5d": 6, "Zn 3d": 1, "the rest": 73}, "states_at_the_fermi_level_per_eV_per_atom_of_its_element": {"Mn 3d": 0.39, "Au 5d": 0.039, "Zn 3d": 0.004}}, "ground_state": {"method": "r²SCAN", "program": "our DFT code", "energy_above_hull_meV_per_atom": 23, "magnetic_order": "antiferromagnetic"}, "notes_on_the_results": {"notes": ["Within 1.5 eV of the Fermi level the density of states, per eV and atom and averaged over about 0.1 eV, is highest (0.39) at +1.30 eV. Within 1.5 eV of the Fermi level it is lowest (0.21) at +0.05 eV.", "The rest of the states lies in shells that aren't named, such as most elements' outer s, or in no orbital, as between the atoms. At the Fermi level it is so large that the named shells are a poor description. Most metals' empty p shells aren't projected on, so their neighbours' counts and shares take in part of that weight."]}, "run_times": {"this_property": ["Our DFT code, r²SCAN single point with density of states (36 atoms, 105 k-points, 540-point k-mesh for the density of states, spin-polarised): 7.0 min on 16 vCPUs (Intel Xeon)."]}}